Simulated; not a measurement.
{"formula": "Na8Mn4O11", "space_group": "P1", "property": "Bader charges", "method": {"name": "r²SCAN+U (U = 1.7 eV on Mn), with Bader's analysis of the density", "program": "our DFT code", "known_error": "In our tests on over 100 crystals, our DFT code's and VASP's mean charges of an element differed by 0.01 e in the median, and by about 0.3 e at most, in perchlorates, where our DFT code's match a calculation with all the electrons."}, "notes": ["Sites are numbered by element in the order of the structure's list, and are given only where an element's atoms differ by 0.05 e or more.", "A Bader charge is not an oxidation state: in a salt it's usually smaller, and in an alloy it also counts how the atoms share the space.", "Our own script averages the atoms' charges, and gives any maximum of the density on a bond between two like atoms of a non-metal or metalloid to those atoms.", "The remaining notes are on the crystal's structure and ground state.", "In our tests on oxides, the gap in r²SCAN with a U missed measured ones by 0.5 eV on average, and was about as often too wide as too narrow.", "r²SCAN+U can choose the wrong magnetic order, or give one to a crystal that really has none."], "structure": {"cell": {"a": 5.295, "b": 5.629, "c": 9.129, "alpha": 72.16, "beta": 85.23, "gamma": 80.51}, "sites": [["Na", "1a", 0, 0, 0], ["Na", "1a", 0.0039, 0.4237, 0.6285], ["Na", "1a", 0.0096, 0.7215, 0.3127], ["Na", "1a", 0.2514, 0.466, 0.0566], ["Na", "1a", 0.4851, 0.8884, 0.1411], ["Na", "1a", 0.5229, 0.5583, 0.4778], ["Na", "1a", 0.5534, 0.1945, 0.8031], ["Na", "1a", 0.7613, 0.972, 0.5609], ["Mn", "1a", 0.2618, 0.1478, 0.3926], ["Mn", "1a", 0.2689, 0.8307, 0.7207], ["Mn", "1a", 0.7315, 0.6252, 0.9044], ["Mn", "1a", 0.755, 0.299, 0.2287], ["O", "1a", 0.0988, 0.1177, 0.2111], ["O", "1a", 0.1751, 0.8193, 0.5218], ["O", "1a", 0.3547, 0.1769, 0.5822], ["O", "1a", 0.3794, 0.845, 0.9097], ["O", "1a", 0.4115, 0.4482, 0.2774], ["O", "1a", 0.6024, 0.9987, 0.338], ["O", "1a", 0.6056, 0.6, 0.7179], ["O", "1a", 0.6643, 0.289, 0.027], ["O", "1a", 0.8417, 0.6204, 0.1019], ["O", "1a", 0.9131, 0.3277, 0.4078], ["O", "1a", 0.9167, 0.8992, 0.7916]], "relaxed_in": "r²SCAN+U (U = 1.7 eV on Mn)", "starting_structure": "a calculated one from the Open Quantum Materials Database"}, "values": {"mean_charges_e": {"Na": 0.85, "Mn": 1.82, "O": -1.28}, "charges_of_unlike_sites_e": {"Mn1": 1.96, "Mn2": 1.69, "Mn3": 1.67, "Mn4": 1.97, "O1": -1.26, "O2": -1.29, "O3": -1.3, "O4": -1.35, "O5": -1.22, "O6": -1.23, "O7": -1.35, "O8": -1.29, "O9": -1.26, "O10": -1.24, "O11": -1.34}, "mean_basin_volumes_Å3": {"Na": 7.9, "Mn": 8.8, "O": 14.3}}, "ground_state": {"method": "r²SCAN+U", "program": "our DFT code", "energy_above_hull_meV_per_atom": 20, "magnetic_order": "ferrimagnetic"}, "notes_on_the_results": {"notes": ["The remaining notes are on the crystal's structure and ground state.", "Its opposed Mn moments are equal, as in an antiferromagnet, and it counts as ferrimagnetic only because no symmetry relates their sites."]}, "run_times": {"this_property": ["Our DFT code, r²SCAN+U single point with Bader charges (23 atoms, 168 k-points, spin-polarised): 70 s on 16 vCPUs (AMD EPYC)."]}}